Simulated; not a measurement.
{"subject": "Segregation of S in place of Co to the coincidence interface of B20 CoSi(001) with O-terminated α-quartz SiO2(0001)", "series": ["Guests in place of Co at the coincidence interface of B20 CoSi(001) with O-terminated α-quartz SiO2(0001), in which the guest changes", "S in place of Co at the interfaces of CoSi (B20), in which the other material or the faces that meet changes"], "method": "Plane-wave PAW r²SCAN, at a cutoff of 540 eV, with no spin–orbit coupling, zero-point energy or entropy. The periodic cell has 281 sites and one guest for every 1.54 nm² of the interface, 8.8 Å from its images. Its size is fixed, and its second interface, whose atoms are held, is 11.4 Å away across the CoSi. The learned potential PET-MAD proposed forms at the interface from 94 starts. r²SCAN relaxed 7 of those forms, mostly the likeliest to be lowest. The perfect crystal, in a cell of 128 sites, was searched likewise. Throughout, the perfect crystal included, the guest replaces one Co atom. It may prefer another sort of site, which isn't compared here. A guest beside a vacancy wasn't tried, and a large one may lie lower there. Nor was it tried on the sites of the SiO2 or inside that, where it may lie lower. Relaxations ran to 0.015 eV/Å, looser than the program's default, on 3 k-points with a Gaussian smearing of 0.25 eV. Each energy is a single point on 18 k-points, at a smearing of 0.15 eV, with a search for lower electronic states, extrapolated to no smearing. In those the program solves a few k-points and interpolates to the rest, which isn't its default, and the search's trials take a coarser mesh. The other cells' meshes are about as dense. The other methods are such single points on r²SCAN's lowest structures, scaled to their own volume of CoSi: PBEsol (510 eV, lengths × 1.0007) and RPBE (510 eV, lengths × 1.0174). Neighbours are an element's atoms up to 1.25 times as far as its nearest. A segregation energy is a form's energy less that of the guest's lowest form in the perfect crystal, so a negative one means that the interface binds it. The perfect crystal's lowest form was also relaxed in r²SCAN in a cell of 432 sites. That changes its lowest energy by -0.16 eV in r²SCAN, and the segregation energies count from there. PBEsol and RPBE take r²SCAN's change. Whether the guest would dissolve or precipitate isn't tested.", "known_errors": "In our tests on 6 cases at interfaces, twice the area moved the lowest segregation energy by 0.04 eV on average (8% of the mean size, and at most 0.11 eV), and the change in the work of separation by 0.07 eV on average (8% of the mean size, and at most 0.18 eV). Harder searches on other potentials found a form over 0.05 eV lower, in the bulk or at the interface, in none of 20 random cases, and on the faces in 4 of 20. None of those tests had a compound wire or SiO2. ", "lab_check": "Too few measurements could be compared to pass or fail our segregation energies at interfaces. Against the only one, a loosely measured enthalpy at Al's interface with Al₂O₃, r²SCAN bound the guest too weakly, by 57% of the measured size.", "clean_interface": {"method": "r²SCAN", "surface_cells_of_wire_and_partner": [8, 7], "angle_between_their_shortest_lattice_vectors_deg": 0.0, "wire_strain_percent": 0, "partner_principal_strains_percent": [2.9, 1.8], "wire_thickness_A": 11.4, "partner_thickness_A": 11.0, "wire_atoms_in_a_full_layer": 32, "wire_atoms_added_at_the_interface": 2, "wires_outer_layers": [{"atoms": 34, "spacing_from_the_partners_first_layer_A": 1.99}], "pairs_across_the_interface": {"Co-O": {"shortest_A": 1.89, "within_2.3_A": {"pairs_per_nm2": 2.6, "mean_A": 2.13}}, "Co-Si": {"shortest_A": 3.05}, "Si-O": {"shortest_A": 1.63, "within_2.12_A": {"pairs_per_nm2": 9.1, "mean_A": 1.69}}, "Si-Si": {"shortest_A": 2.9}}, "work_of_separation_J_m2": 4.88, "parted_face": "The faces keep the interface's own arrangement or number of atoms, so they aren't both perfect.", "work_of_adhesion_against_a_perfect_face_J_m2": 4.32, "work_of_parting_one_layer_within_the_wire_J_m2": 3.19, "bonds_that_the_partners_bare_face_formed_A": {"O-O": [1.45, 1.45, 1.46, 1.61]}, "partner": "Every layer of it has distorted, by 0.24 to 0.76 Å.", "doubts": ["Some of these results are doubtful; see the notes after them."], "found_by": "learned potentials' searches over translations and the number of the wire's formula units, with the lowest forms relaxed in r²SCAN. The orientation and termination were chosen, and the interface was kept sharp.", "antisites": "The clean interface already has Si on a site of the crystal's Co (0.2 Å from the plane) and Co on a site of the crystal's Si (1.7 Å from the plane). Sites here are named by their atoms in the clean cell. So a guest or vacancy in such an atom's place is really on the other sublattice, and its binding includes that antisite's removal, while the other element in its place restores the crystal's order.", "notes_on_the_results": {"doubts": ["It has an electronic state 2.21 eV a cell below the one in which it was relaxed."]}}, "doubts": ["Some of these results are doubtful; see the notes after them."], "in_the_perfect_crystal": [{"form": "in place of Co", "r²SCAN": {"site_without_the_guest": {"neighbours": "7 Si at a mean 2.35 Å and 6 Co at a mean 2.70 Å", "Voronoi_volume_A3": 10.5}, "guest_off_that_site_A": 0.69, "guest_to_neighbours_A": {"Co": [2.15, 2.23], "Si": [2.23, 2.26, 2.38, 2.55, 2.57]}, "guest_Voronoi_volume_A3": 11.4, "largest_move_of_the_host_A": 0.28, "guest_Bader_charge_e": -1.32}}], "at_the_interface": [{"form": "off its site, on the plane, with one Co site left empty 2.0 Å away", "such_places_per_nm2": 0.65, "r²SCAN": {"site_without_the_guest": {"neighbours": "4 Si at a mean 2.32 Å and 6 Co at a mean 2.74 Å", "Voronoi_volume_A3": 13.3}, "guest_off_that_site_A": 1.96, "guest_to_neighbours_A": {"Si": [2.1, 2.24], "Co": [2.3], "O": [2.8, 2.94, 3.25, 3.32, 3.45, 3.49, 3.49]}, "guest_Voronoi_volume_A3": 18.2, "largest_move_of_the_host_A": 0.71, "guest_Bader_charge_e": -1.23, "segregation_energy_eV": -5.83}}, {"form": "off its site, on the plane, with one Co site left empty 2.5 Å away", "such_places_per_nm2": 0.65, "r²SCAN": {"site_without_the_guest": {"neighbours": "5 Si at a mean 2.37 Å and 3 Co at a mean 2.47 Å", "Voronoi_volume_A3": 13.2}, "guest_off_that_site_A": 2.48, "guest_to_neighbours_A": {"Co": [2.19], "Si": [2.2, 2.22], "O": [2.78, 2.88, 3.04, 3.05, 3.14, 3.15]}, "guest_Voronoi_volume_A3": 16.8, "largest_move_of_the_host_A": 0.44, "guest_Bader_charge_e": -1.18, "segregation_energy_eV": -5.64}}, {"form": "off its site, on the plane, with one Co site left empty 2.9 Å away", "such_places_per_nm2": 0.65, "r²SCAN": {"site_without_the_guest": {"neighbours": "1 O at a mean 2.20 Å, 4 Si at a mean 2.36 Å and 6 Co at a mean 2.77 Å", "Voronoi_volume_A3": 12.3}, "guest_off_that_site_A": 2.87, "guest_to_neighbours_A": {"Si": [2.09], "Co": [2.28, 2.31], "O": [2.87, 3.04, 3.17, 3.29, 3.29, 3.3, 3.56]}, "guest_Voronoi_volume_A3": 17.3, "largest_move_of_the_host_A": 0.5, "guest_Bader_charge_e": -0.99, "segregation_energy_eV": -5.32}}, {"form": "in place of Co, 1.2 Å from the plane", "such_places_per_nm2": 0.65, "r²SCAN": {"site_without_the_guest": {"neighbours": "6 Si at a mean 2.53 Å, 5 Co at a mean 2.45 Å and 2 O at a mean 3.18 Å", "Voronoi_volume_A3": 11.5}, "guest_off_that_site_A": 1.19, "guest_to_neighbours_A": {"Co": [2.1, 2.24, 2.38], "Si": [2.19], "O": [2.88, 3.12, 3.49]}, "guest_Voronoi_volume_A3": 15.1, "largest_move_of_the_host_A": 0.73, "guest_Bader_charge_e": -1.0, "segregation_energy_eV": -5.29}}, {"form": "off its site, 0.8 Å from the plane, with one Co site left empty 1.6 Å away", "such_places_per_nm2": 0.65, "r²SCAN": {"site_without_the_guest": {"neighbours": "4 Si at a mean 2.29 Å and 7 Co at a mean 2.61 Å", "Voronoi_volume_A3": 11.5}, "guest_off_that_site_A": 1.62, "guest_to_neighbours_A": {"Co": [2.16, 2.27, 2.49], "Si": [2.24, 2.34], "O": [2.93, 3.15, 3.18]}, "guest_Voronoi_volume_A3": 16.0, "largest_move_of_the_host_A": 1.35, "guest_Bader_charge_e": -1.16, "segregation_energy_eV": -4.98}}, {"form": "off its site, 0.1 Å from the plane, with one Co site (the roomiest) left empty 2.1 Å away", "such_places_per_nm2": 0.65, "r²SCAN": {"site_without_the_guest": {"neighbours": "1 O at a mean 2.23 Å, 4 Si at a mean 2.35 Å and 4 Co at a mean 2.75 Å", "Voronoi_volume_A3": 13.8}, "guest_off_that_site_A": 2.12, "guest_to_neighbours_A": {"Si": [2.05], "Co": [2.18]}, "guest_Voronoi_volume_A3": 19.0, "largest_move_of_the_host_A": 0.62, "guest_Bader_charge_e": -1.04, "segregation_energy_eV": -4.88}}, {"form": "off its site, 0.2 Å from the plane, with one Co site (the tightest) left empty 2.4 Å away", "such_places_per_nm2": 0.65, "r²SCAN": {"site_without_the_guest": {"neighbours": "7 Si at a mean 2.34 Å, 5 Co at a mean 2.67 Å and 2 O at a mean 3.33 Å", "Voronoi_volume_A3": 10.4}, "guest_off_that_site_A": 2.43, "guest_to_neighbours_A": {"Si": [2.17, 2.19], "Co": [2.19], "O": [2.8, 2.82, 2.95, 3.24, 3.44]}, "guest_Voronoi_volume_A3": 16.9, "largest_move_of_the_host_A": 0.83, "guest_Bader_charge_e": -1.25, "segregation_energy_eV": -4.06}}], "lowest_form": {"segregation_energy_eV": {"r²SCAN": -5.83, "PBEsol": -5.37, "RPBE": -5.1}, "agreement": "The methods agree on the sign. In r²SCAN, PBEsol and RPBE the interface binds the guest. They span 0.73 eV, or 13% of the largest."}, "cohesion": {"method": "The cell is parted between its two materials by 13 Å of vacuum, with a dipole correction, and relaxed. The change in the work of separation is the guest's energy on the faces less that in its lowest form at the interface (Rice and Wang's measure), so a positive one strengthens it and a negative one embrittles it. This is ideal brittle parting, with no plasticity, and it matters only as far as the guest gathers there. r²SCAN relaxed 2 of the potential's forms on the faces. The two materials stay joined at the cell's second interface.", "lab_check": "This sort missed its lab check, of the sign of a guest's effect on adhesion. With the guest in the lowest form that counted on either face, r²SCAN (in some cases r²SCAN+rVV10) had the right sign in 12 of 13 cases where it lowers a measured adhesion, and in 6 of 11 where it raises one (3 of 11 before we found values on oxides' faces unsound, and stopped counting them). With the guest kept on the wire's face those were 9 of 13 and 9 of 11. Most of the measurements are loose, and a bare face can be far more reactive than a real one.", "doubts": ["The bare oxygen-rich face is far more reactive than a real one, and the lowest way of pairing its oxygens wasn't searched for.", "Some of these results are doubtful; see the notes after them."], "with_the_guest_on_the_face_of_the_wire": {"form": "in the outermost plane of the face of CoSi, with one Co site left empty 1.8 Å away", "r²SCAN": {"site_without_the_guest": {"neighbours": "5 Si at a mean 2.43 Å and 4 Co at a mean 2.71 Å"}, "guest_off_that_site_A": 1.77, "guest_to_neighbours_A": {"Si": [2.13, 2.25], "Co": [2.42]}, "largest_move_of_the_host_A": 3.13, "guest_Bader_charge_e": -1.27, "change_in_work_function_eV": -0.11}}, "with_the_guest_on_the_face_of_the_other_material": "No value is given. That parting may be the easier one.", "notes_on_the_results": {"doubts": ["A form on the faces that relaxed about 0.1 eV lower isn't counted, since in it the guest and another defect lie apart.", "A form that counts on the faces moves three or more of the host's atoms by over 0.6 Å in this narrow cell, so its energy may depend on the coverage. ", "In r²SCAN, PBEsol and RPBE, on the faces, the cell without the guest is magnetic, and the guest can change its moments.", "The clean CoSi parts more easily within itself, so this isn't where the joint would break, and its own atoms may also gain by staying on the other face.", "So its faces are metastable, and the value of a guest that disturbs them is unsure by up to about 1.7 eV."]}}, "structure": {"about": "The lowest form at the interface, relaxed in r²SCAN, in Å, from the guest outwards. The interface is normal to z.", "cell": [[8.764, 0.0, 0.0], [-4.382, 17.529, 0.0], [0.449, 0.479, 22.386]], "atoms": "S 0.00 0.00 0.00; Si 0.08 1.13 -1.76; Si -1.44 -1.60 -0.61; Co 0.65 -1.41 -1.70; O -1.43 -2.20 0.98; O -0.65 -0.41 2.83; Si -1.87 -1.22 2.21; O 2.12 2.28 0.93; O -2.90 -0.11 1.62; Si 2.23 -2.51 -0.64; Co 3.14 -0.43 -1.29; O -1.66 2.95 0.68; O 1.80 0.43 2.96; O 1.90 -2.76 0.97; O 3.45 0.08 0.97; Si 2.78 1.21 1.96; Si 1.92 -0.04 -3.13; Si 2.41 2.89 -0.59; Si -2.39 0.05 -2.97; Si -3.81 -0.02 0.27; Co 0.62 3.27 -1.87; Co -0.29 0.01 -3.86; Si 0.60 -0.22 3.82; Si -2.22 3.08 -0.88; Co -1.56 2.20 -2.91; Si -0.20 -3.63 -1.61; Co -3.44 -1.27 -1.53; Co -1.53 -2.26 -2.96; Co -3.80 1.30 -1.58; Si 0.57 -2.19 -3.86; Co -2.47 -3.64 -0.91; Co 2.81 2.09 -2.86; Si 0.60 2.29 -3.92; Co 2.76 -2.20 -3.06; O -2.53 -2.10 3.37; Si -2.02 3.77 2.04; O -2.37 2.73 3.23; O 0.95 -1.67 4.46; Si 2.67 -3.67 2.07; O 0.20 0.77 5.02; O 3.87 2.01 2.84; O -0.80 4.71 2.54; O 3.73 -2.73 2.85; Si -0.41 5.24 -1.53; O 0.38 3.34 4.42; Co 4.00 -3.59 -1.50; Si -1.61 -1.35 -5.18; Co 1.91 0.89 -5.18; O 1.72 -4.39 3.11; Co 4.15 -0.05 -3.85; Si 2.03 -4.34 -3.05; Co 1.94 5.30 -0.86; Si -3.81 -2.24 -3.65; Si 2.09 4.41 -3.03; Si -3.79 2.22 -3.72; Co -2.50 0.90 -5.16; Si -2.49 -4.41 -3.03; Si -2.47 4.37 -3.11; Co -4.42 3.65 -1.44; Si -3.75 2.28 3.95; O -3.43 0.92 4.74; Co -0.34 4.37 -3.98; Co -0.36 -4.44 -3.93; Si -1.44 -5.71 -0.88; O -3.39 4.62 1.77; Co 0.65 -5.69 -1.89; Si 0.25 2.26 5.61; Si 2.77 -1.36 -5.22; Si 0.31 4.79 3.73; O 3.40 -4.88 1.26; O -2.98 -5.01 1.73; Si -0.24 0.82 -6.03; O -0.64 -5.48 2.79; Si 0.40 -2.69 5.60; Co -2.71 5.47 -1.22; Si -1.61 3.02 -5.23; O 1.77 5.13 3.12; Co 0.61 -1.32 -6.10; Si 2.76 -5.63 -1.04; Si 0.52 -5.16 3.85; Si -4.17 4.94 0.35; O 0.01 -4.14 5.00; Co 1.89 -3.53 -5.22; Si 2.77 3.02 -5.23; O -0.95 -2.15 6.28; Co -2.52 -3.48 -5.15; Si -1.88 -6.15 2.04; Si 4.82 -4.78 0.40; Si 4.85 -2.59 4.01; O -1.44 -6.69 0.55; O 4.35 -1.52 5.11; Co 0.63 3.09 -6.14; O -1.11 2.47 6.46; Si -0.24 -3.56 -6.05; Si -4.00 -0.12 5.83; O 1.59 2.42 6.50; Si 2.52 6.28 2.28; Co -3.73 -1.32 -6.07; Co 4.11 -4.49 -3.95; O -4.25 3.46 4.96; O 3.47 0.52 6.52; Co -1.53 6.59 -3.11; O 1.59 -2.86 6.69; Co -1.59 -6.65 -2.99; Co -4.64 4.31 -4.00; O -2.84 -0.41 6.93; Si -4.62 0.83 -5.99; O -0.03 5.92 4.83; Co 1.93 5.24 -5.23; Si 1.93 -0.01 -7.40; Si 0.60 6.55 -3.93; Co 0.61 7.44 -1.77; O 1.41 7.34 1.76; Si 0.56 -6.60 -3.95; Si -1.61 7.53 -0.87; Si -1.69 -1.38 7.49; Co -3.72 3.08 -6.13; Co -1.54 2.14 -7.35; Si -2.44 -0.01 -7.42; Co -1.57 -2.25 -7.33; O -0.91 7.74 0.85; Co 2.83 -6.63 -3.11; Co 5.04 -5.80 -1.65; Co -2.50 5.28 -5.27; Si 0.78 7.92 0.38; Si -1.63 -5.76 -5.26; O -5.61 5.61 0.93; O 1.04 -6.54 4.49; Si 2.63 1.59 7.41; O 5.16 -4.02 4.66; Si -0.21 5.21 -6.11; Co 1.95 -7.75 -0.92; Si -0.18 -7.92 -1.72; Si 4.13 -3.57 -6.06; O 1.61 -7.94 0.95; Co 2.86 2.14 -7.35; Co 2.85 -2.26 -7.37; O -3.33 5.93 4.64; Co -0.33 -0.04 -8.25; Si 2.75 -5.75 -5.30; O -0.57 -0.55 8.27; Co 0.61 -5.71 -6.15; Si -3.86 4.84 5.72; Si -3.77 6.54 -3.86; Si -1.68 3.55 7.52; Co -3.70 7.53 -1.82; Si 0.55 -2.22 -8.27; Si 0.57 2.21 -8.28; O -2.66 4.59 6.76; O 3.37 -4.82 6.36; O 1.79 0.70 8.45; O -2.55 7.77 2.94; Si 2.66 -3.82 7.41; Si 1.95 4.39 -7.50; Si 1.92 -4.39 -7.52; Si -2.45 -4.39 -7.46; Si -2.42 4.38 -7.49; Si 4.73 -5.23 5.62; Si 4.10 -7.92 -1.60; O -2.84 -5.47 6.67; Si -3.74 7.31 3.91; Si 4.98 -6.60 -3.89; O 3.72 -7.92 2.64; O -2.42 -2.47 8.46; Si -1.82 8.76 1.89; Co 4.08 -0.03 -8.20; O -0.39 4.32 8.07; Si 0.33 7.29 5.61; O 3.63 2.68 8.06; O -5.11 7.06 3.09; O 4.47 -6.57 4.75; Si -1.60 7.42 -5.31; Si 0.57 0.03 9.25; Si -4.62 5.21 -6.12; Si -3.79 2.19 -8.26; Co -5.92 6.54 -3.10; Si -3.82 -2.18 -8.26; Co -0.30 -4.40 -8.26; Co -0.28 4.36 -8.37; O 3.77 -2.91 8.16; O -2.57 2.83 8.66; Si 1.98 -8.73 -3.12; Si 0.61 -7.61 5.64; O -0.77 -7.10 6.30; Si -5.83 7.53 -1.12; O 0.75 8.43 4.53; Co 1.90 -7.90 -5.28; Co 0.64 7.44 -6.18; Co -0.29 -8.83 -3.98; Co 1.90 0.86 -9.47; O -0.72 -5.21 8.15; Co 5.01 -5.68 -6.16; Co -2.49 -7.90 -5.25; Si -1.66 -6.29 7.38; Co -2.45 0.88 -9.50; O 1.61 7.15 6.59; Si 4.89 -7.73 3.73; O 1.88 -4.76 8.47; O -5.16 5.45 6.47; Si -1.60 -1.43 -9.73; Co -1.52 6.51 -7.43; Si -0.24 -7.96 -6.12; Co -1.55 -6.63 -7.41; O 6.26 -7.33 2.94; O -0.99 7.72 6.42; Si 2.78 -1.29 -9.62; Si 2.70 6.34 7.47; Co 6.25 -8.04 -0.81; O 1.26 -1.19 10.13; O 1.95 5.41 8.52; O -0.14 1.07 10.24; Co 4.06 -4.46 -8.39; Co 0.63 -1.20 -10.26; Co 2.85 -6.62 -7.42; Si -1.59 2.99 -9.78; Co -3.73 7.43 -6.21; Si 0.68 4.70 9.23; O 1.79 -7.71 6.73; Si 0.44 -4.88 9.18; Si 2.77 2.93 -9.62; Co -2.59 -3.53 -9.52; Co 1.99 -3.46 -9.69; O 0.12 -3.45 9.90; Co -4.68 4.37 -8.31; Co 4.11 -8.82 -3.97; Si -4.07 2.82 9.28; Si -0.26 0.93 -10.55; Si 0.55 -6.58 -8.31; O -4.04 8.47 4.99; Si 0.61 6.59 -8.37; O 1.22 3.47 10.09; Si 4.95 -2.69 9.23; Si 4.15 -7.95 -6.11; Si -5.99 7.39 -5.30; Co 0.62 3.10 -10.45; Co -3.78 -1.21 -10.33; Co -2.44 5.25 -9.54; Co 1.96 5.22 -9.67; O -4.32 1.51 10.19; Si 6.32 -8.78 -3.11; Si -3.83 6.57 -8.38; Si -1.60 -5.69 -9.70; Si 1.00 -2.63 11.02; Co -3.77 3.11 -10.28; O -2.26 -7.33 8.43; O 4.64 -1.56 10.36; Co -5.93 6.51 -7.44; Si -4.57 0.92 -10.54; Si -1.62 8.76 7.49; Si 2.78 -5.77 -9.74; O -0.14 5.74 10.18; Si 1.95 -8.77 -7.52; Si 4.97 -6.56 -8.35; Co 0.64 -5.54 -10.34; O -4.26 4.18 10.16; Si 4.08 -3.29 -10.65; Si -0.22 5.37 -10.60; O -2.54 7.96 8.57; O 0.60 -6.00 10.34; O 3.96 -7.97 8.20; O 4.92 -3.90 10.38; Co -0.31 -8.82 -8.34; O -5.10 7.41 8.25; Si -1.59 7.39 -9.81; Co 1.88 -7.90 -9.61; Co -2.40 -7.83 -9.61; Si -3.96 7.79 9.30; Co 4.10 -8.81 -8.33; O -3.77 6.65 10.49; Co 0.61 7.59 -10.50; Si -4.90 4.89 -11.00; O 1.16 8.27 10.00; Co 5.03 -5.74 -10.68; Si 6.33 -8.76 -7.51; Si 5.22 -7.90 9.24; O 4.79 -6.74 10.37; O 0.15 -8.45 10.28; Si -0.24 -7.72 -10.87; Co -3.78 7.53 -10.50; Si -6.02 7.39 -9.70; Si 4.06 -7.88 -10.47"}, "notes_on_the_results": {"doubts": ["r²SCAN gives CoSi moments here that are probably that functional's error, and which have moved its values at such interfaces by up to about 30%. So the other methods are the better guide.", "In r²SCAN, PBEsol and RPBE, at the interface, the cell without the guest is magnetic, which may be an artefact."]}, "run_times": ["relaxations with the learned potential PET-MAD, which propose the guest's sites, 3 runs (128 to 281 atoms): 79 to 1,956 s each on 16 vCPUs (AMD EPYC, Intel Xeon).", "r²SCAN relaxation, 3 runs (128 atoms): 78 to 281 s each on 8 vCPUs (AMD EPYC).", "r²SCAN single point, with a search for lower electronic states, in the DFT code, 20 runs (128 to 281 atoms): 32 to 675 s each on one H200.", "r²SCAN single point, with a search for lower electronic states, in the DFT code (128 atoms): 564 s on 16 vCPUs (Intel Xeon).", "PBEsol stresses of the perfect crystal, for its lattice, in the DFT code (8 atoms): 11 s on 16 vCPUs (AMD EPYC).", "PBEsol single point, with a search for lower electronic states, in the DFT code (128 atoms): 293 s on 16 vCPUs (AMD EPYC).", "PBEsol single point, with a search for lower electronic states, in the DFT code, 4 runs (128 to 281 atoms): 22 to 120 s each on one H200.", "RPBE stresses of the perfect crystal, for its lattice, in the DFT code (8 atoms): 11 s on 16 vCPUs (AMD EPYC).", "RPBE single point, with a search for lower electronic states, in the DFT code (128 atoms): 300 s on 16 vCPUs (AMD EPYC).", "RPBE single point, with a search for lower electronic states, in the DFT code (128 atoms): 27 s on one H100.", "r²SCAN relaxation, 18 runs (281 atoms): 20 to 259 s each on one H200.", "r²SCAN relaxation, 9 runs (281 atoms): 416 to 812 s each on 16 vCPUs (AMD EPYC).", "r²SCAN relaxation, in which at least one calculation stopped for want of memory: 3,009 s on 16 vCPUs (AMD EPYC).", "r²SCAN relaxation, 2 runs (281 to 432 atoms): 17 to 19 s each on one H100.", "PBEsol single point, with a search for lower electronic states, in the DFT code (281 atoms): 80 s on one H100.", "RPBE single point, with a search for lower electronic states, in the DFT code, 4 runs (281 atoms): 36 to 127 s each on one H200.", "r²SCAN single point, with a search for lower electronic states, in the DFT code, 3 runs (128 to 432 atoms): 41 to 209 s each on one H100."]}